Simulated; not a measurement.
{"formula": "ScAg2In", "space_group": "Fm-3m", "property": "surface energy and work function", "of": {"face": "(1 0 0)", "terminations": ["2 Ag, with ScIn at 1.68 Å beneath it as cut", "ScIn, with 2 Ag at 1.69 Å beneath it as cut"]}, "method": {"name": "r²SCAN on a slab", "program": "dft", "known_error": "In our r²SCAN tests, work functions were 0.2 eV too low on average and up to 0.7 (37 faces of 16 crystals), and five elements' mean surface energies within 21% of measurement; compounds' are untested."}, "notes": ["The surface stress is rough: in our test on one face of a metal, it went from 0.8 to 1.9 N/m with the mesh and the thickness.", "The cut breaks 17.6 Ag–In (2.92 Å), 17.6 Sc–Ag (2.92 Å), 8.8 Ag–Ag (3.37 Å) and 8.8 Sc–In (3.37 Å) bonds per nm², for the two new faces together.", "The slab's two sides differ, so its energy and stress are their means, and any pair of numbers is in the order of the terminations.", "The slab is bare and stoichiometric. A learned potential (PET-OMat) chose its cut and starting positions, from which r²SCAN relaxed it, with its middle held. A reconstruction may have been missed, and no other thickness was tried."], "structure": {"cell": {"a": 6.74}, "sites": [["Sc", "4a", 0, 0, 0], ["Ag", "8c", 0.25, 0.25, 0.25], ["In", "4b", 0.5, 0.5, 0.5]], "relaxed_in": "r²SCAN", "starting_structure": "a measured one from the Crystallography Open Database", "slab": {"atoms": 20, "thickness_A": 16.8, "surface_cell": {"a": 4.77, "b": 4.77, "gamma": 90.0}}}, "values": {"mean_surface_energy_J_per_m2": 1.29, "work_function_eV": [4.15, 3.82], "mean_tensile_surface_stress_averaged_over_directions_N_per_m": 2.1, "outer_atoms_move_out_from_slab_middle_A": [{"Ag": -0.01}, {"Sc": -0.01, "In": 0.05}]}, "ground_state": {"method": "r²SCAN", "program": "dft", "energy_above_hull_meV_per_atom": 0, "magnetic_order": "none"}, "notes_on_the_results": {"notes": ["Another cut of this face gives 1.29 J/m²."]}, "run_times": {"this_property": ["The learned potential PET-OMat, first guess at the structure, which DFT may not use (4 atoms): 10 s on 4 vCPUs (Intel Xeon).", "The learned potential PET-OMat, screening and relaxations of candidate slabs, 3 runs (at most 112 atoms): from 37 s (1 face) to 68 s (8 faces) on 16 vCPUs, summing to 2.4 min.", "r²SCAN relaxation in a fixed cell (28 atoms, 48 k-points, cell with vacuum, 3 steps): 71 s on 4 vCPUs (Intel Xeon 6975P-C).", "r²SCAN relaxation in a fixed cell, 4 runs (cell with vacuum): from 14 s (16 atoms, 64 k-points, 5 steps) to 68 s (40 atoms, 32 k-points, 5 steps) on 16 vCPUs (AMD EPYC), summing to 2.4 min.", "r²SCAN single point, 6 runs: from 17 s (16 atoms, 144 k-points, cell with vacuum) to 73 s (40 atoms, 72 k-points, cell with vacuum) on 16 vCPUs (AMD EPYC), summing to 4.1 min.", "r²SCAN single point, 4 runs: from 31 s (4 atoms, 2,448 k-points) to 3.6 min (8 atoms, 1,428 k-points) on 4 vCPUs, summing to 6.2 min.", "Together these used 2.9 vCPU-hours.", "These runs were for 5 cuts of its faces together."]}}